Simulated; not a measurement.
{"formula": "PaC2", "space_group": "I4/mmm", "property": "optical response and colour of a metal", "method": {"name": "r²SCAN", "program": "dft", "known_error": "In our tests on 21 metals, its reflectance near 633 nm missed the measured one by 4 percentage points in the median, but by 19 to 28 in copper, TiN and AuAl₂, and in an earlier test by 38 in VN."}, "notes": ["The spectrum is that of independent particles, without local fields or spin–orbit coupling. The free electrons' damping isn't calculated, but taken as 0.1 eV. The transitions between bands are smeared by 0.1 eV, and their lifetimes, which would smooth peaks and dips, are left out.", "A reflectance is a flat surface's at normal incidence, and the colour is that of its mirror reflection in daylight. They and ε are means over polarisations. The film is free-standing and has that mean ε, and the sunlight is AM1.5G. The sphere is far smaller than the wavelength, and a value for a range is a mean over photon energy. The dip is the lowest clear local minimum from 390 to 750 nm, and its place is only rough.", "Correlation, which makes the electrons of a narrow f band heavier, is left out, so the real plasma energies are probably lower. r²SCAN misplaces the f levels of Pa, so the transitions from or to them are unreliable.", "The lowest plasmon is taken as the first energy at which ε₁ rises through zero with an ε₂ under 2, or under 5 if that zero is sharp. The strongest peak of energy loss can lie far higher. Over 8 eV ε₁ often grazes zero, so the plasmon can be many eV wide, and another zero could have counted. Its energy hasn't been tested against measurement.", "The remaining notes are on the crystal's structure and ground state.", "A real form can lie above another if it is made at high pressure or temperature. DFT can also misrank two forms, as r²SCAN puts rutile above anatase, and hcp Co above bcc.", "Few compounds of Pa have been made, so a missing competing phase is likelier than usual.", "DFT can miss strong correlation in the 5f bands of protactinium, so the real states at the Fermi level may be quite different."], "caution": "The crystal's structure or ground state is in some doubt; see the notes after the results.", "values": {"unscreened_plasma_energy_of_free_electrons_eV": 5.59, "least_unscreened_plasma_energy_over_polarisations_eV": 4.73, "polarisation_of_plasmon_and_onset": "along c", "lowest_plasmon_eV": 19.38, "interband_onset_eV": null, "reflectance_percent": {"450 nm": 32, "550 nm": 39, "633 nm": 42, "650 nm": 42}, "permittivity_at_633_nm": {"ε1": 0.99, "ε2": 11}, "dip_in_reflectance": {"wavelength_nm": 400, "reflectance_percent": 27}, "interband_ε2": {"0.5 eV": 57, "0.75 eV": 14, "1 eV": 5.1, "1.25 eV": 2.7, "1.5 eV": 4.0, "2 eV": 10, "3 eV": 6.1, "5 eV": 7.6}, "colour_CIELAB": {"L*": 69, "a*": 1, "b*": 9, "C*": 10}, "sunlight_absorbed_by_an_opaque_piece_percent": 45, "daylight_through_a_10_nm_film_percent": 43, "width_of_hyperbolic_range_eV": 0.0, "absorption_of_a_small_sphere_in_water_um2_per_um3": {"400 to 700 nm": 21, "700 to 1350 nm": 11}, "mean_interband_ε2_from_800_to_2500_nm": 12}, "structure": {"cell": {"a": 3.623, "c": 6.096}, "sites": [["Pa", "2a", 0, 0, 0], ["C", "4e", 0, 0, 0.3884]], "relaxed_in": "r²SCAN", "starting_structure": "a calculated one from the Materials Project"}, "ground_state": {"method": "r²SCAN", "program": "dft", "energy_above_hull_meV_per_atom": 17, "magnetic_order": "none"}, "notes_on_the_results": {"notes": ["The free electrons' plasma energy is 5.59 eV (4.7 across c and 7.0 along c). The plasmon is given for light polarised along c, where the crystal conducts best. That polarisation's ε₁ first rises through zero at 1.95 eV, but with an ε₂ of 8.0 that is too damped to count as a plasmon. The lowest zero that is sharp, or has little loss, is the plasmon at 19.38 eV. By axis, the lowest plasmons are: 1.42 eV across c and none under 8 eV (a zero at 1.95 eV is too damped) along c.", "Up to 8 eV, the mean ε₂ of the transitions between bands has local peaks of 11 at 2.0 eV and 16 at 4.6 eV. For light polarised along c, the ε₂ of the transitions between bands is already over 1 at 0.3 eV, the lowest energy that is looked at, so no onset is given. A clear window, in which it stays under 1 just above the plasmon, is looked for only where the plasmon lies under 5 eV.", "At 633 nm, depending on the polarisation, it reflects 44% across c and 39% along c, a contrast of 5 points.", "Between 0.5 and 5 eV, a small sphere of it in water absorbs with its most prominent peak at 1.33 eV, where its cross-section for each volume is 25 μm² per μm³ and ε is −3.6 + 3.9i for the polarisation that absorbs most. By 5 eV that cross-section has risen further, to 69. The sphere's plasmon needs ε₁ near −3.5 and a small ε₂.", "From 5.70 eV to 7.68 eV, ε₁ is negative for one polarisation and positive for another, and that is the widest of several such stretches. But to count as hyperbolic it has to be larger in size than ε₂ in both, and no such range is 0.05 eV wide. Within that stretch it comes nearest at 6.20 eV, where ε is 0.90 + 5.2i across c and −0.69 + 3.9i along c.", "The remaining notes are on the crystal's structure and ground state.", "The crystal lies 17 meV per atom above another structure of this formula, one built by analogy with a form of ThC₂, in space group C2/c."]}, "run_times": {"this_property": ["r²SCAN single point with independent-particle optics (3 atoms, 12×12×12 k-mesh, 26 empty bands): 3.0 min on 4 vCPUs (AMD EPYC)."]}}